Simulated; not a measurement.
{"formula": "KTbHgBr6", "space_group": "P-31c", "property": "relaxed structure and formation energy", "method": {"name": "r²SCAN+rVV10", "program": "our DFT code"}, "notes": ["A learned potential took the relaxation's first steps, and DFT finished it. No distortion of lower symmetry was looked for, except any that an order of spins or orbitals brings, so the crystal may be unstable against one.", "The values with spin–orbit coupling rest on a further run, with no atom moved. All the others leave it out.", "The hull is built from a list of measured and predicted phases of these elements, in the same method. Most of those were relaxed by a learned potential and then loosely by DFT, which in a few left the potential's cell as it was.", "Our list of phases has no other structure of this formula, so none was compared.", "Tb is calculated as trivalent, with its 4f electrons held in the core, so their moment and levels are left out. Its PAW file is pslibrary's, regenerated with an added f projector that was set by agreement with VASP.", "Holding 4f in the core leaves false steps in formation energy from one lanthanide to the next. The energy above the hull mostly cancels these steps. A frozen 4f shell overstates the lanthanides' contraction. In our r²SCAN tests against measured cells, insulators' volumes were typically 2% too large with Pr or Nd and 1 to 2% too small with Dy to Tm, against 0.5% too large with Y, La or Lu.", "The gap in r²SCAN+rVV10 is usually too narrow, but the 4f levels that are left out, above all Pr's and Tb's, can really lie inside a wide gap, and make the real one narrower still.", "Its values with spin–orbit coupling are our DFT code's without it, plus the changes that VASP finds in r²SCAN, since our DFT code can't add it with our PAW files that hold 4f electrons in the core."], "values": {"formation_energy_eV_per_atom": -1.55, "energy_above_hull_meV_per_atom": 48, "band_gap_eV": 2.74, "gap_is_direct": true, "least_direct_gap_eV": 2.74, "density_g_per_cm3": 4.67, "volume_Å3_per_atom": 34.7, "magnetic_order_without_4f_moments": "none", "formation_energy_with_spin_orbit_eV_per_atom": -1.542, "band_gap_with_spin_orbit_eV": 2.65, "least_direct_gap_with_spin_orbit_eV": 2.65, "dimensions_of_bonding": 3, "is_polar": false, "nearest_neighbours_Å": {"Tb–Br": 2.81, "Hg–Br": 2.82, "K–Br": 3.23}, "neighbours": {"K": "6 Br at 3.23 Å [KBr₆ octahedron]", "Tb": "6 Br at 2.81 Å [TbBr₆ octahedron, angles 85 to 97°]", "Hg": "6 Br at 2.82 Å [HgBr₆ octahedron, angles 84 to 97°]", "Br": "1 Tb at 2.81 Å, 1 Hg at 2.82 Å and 1 K at 3.23 Å"}, "lowest_mixture_of_other_formulas": [{"formula": "K2TbBr5", "space_group": "Pnma", "share_of_atoms": 0.444, "formation_energy_eV_per_atom": -2.116, "structure_is_by_analogy": true}, {"formula": "HgBr2", "space_group": "Cmc2_1", "share_of_atoms": 0.333, "formation_energy_eV_per_atom": -0.542, "structure_is_from": "the Materials Project"}, {"formula": "TbBr3", "space_group": "Cmcm", "share_of_atoms": 0.222, "formation_energy_eV_per_atom": -2.144, "structure_is_by_analogy": true}], "energy_above_that_mixture_meV_per_atom": 48}, "structure": {"cell": {"a": 7.224, "c": 13.821}, "sites": [["K", "2b", 0, 0, 0], ["Tb", "2c", "1/3", "2/3", 0.25], ["Hg", "2d", "2/3", "1/3", 0.25], ["Br", "12i", 0.0012, 0.37, 0.1316]], "relaxed_in": "r²SCAN+rVV10", "before_relaxation": {"source": "a calculated one from the Alexandria database", "space_group": "P-31c", "cell": {"a": 7.344, "c": 14.622}, "sites": [["K", "2b", 0, 0, 0], ["Tb", "2c", "1/3", "2/3", 0.25], ["Hg", "2d", "2/3", "1/3", 0.25], ["Br", "12i", 0.0039, 0.3724, 0.1372]]}}, "notes_on_the_results": {"notes": ["Through its 6 Br, Tb shares edges with 3 Hg. Through its 6 Br, Hg shares edges with 3 Tb. That count leaves out K.", "The formation energy is relative to bcc K, hcp Tb (taken without spin, though weak 5d moments would lower that metal by about 20 meV per atom in r²SCAN with 4f frozen), solid Hg and solid Br₂.", "No moments survive from a start with parallel spins.", "The band gap is direct, at Γ.", "In VASP's r²SCAN, the gap with spin–orbit coupling is 2.67 eV, against 2.76 eV without it."], "on_the_method": {"known_error": "On compounds with a large volume per atom in our tests, it missed measured formation enthalpies by 0.06 eV per atom and volumes by 1.7% on average. Its competing phases and elements may have used any of our builds. Put on one zero, their energies agreed within 0.13 meV per atom in nine of ten, but about one magnetic run in fifty ended in another state."}}, "run_times": {"relaxation_and_ground_state": ["The learned potential PET-OMat, first guess at the structure, which DFT may not use (18 atoms): 8 s on 4 vCPUs (AMD EPYC).", "Our DFT code, r²SCAN+rVV10 single point, 2 runs (18 atoms): 9 s (75 k-points) and 12 s (32 k-points, spin-polarised) on 16 vCPUs (Intel Xeon).", "Our DFT code, r²SCAN+rVV10 relaxation (18 atoms, 32 k-points, 7 steps): 20 s on 16 vCPUs (Intel Xeon).", "Our DFT code, r²SCAN+rVV10 single point with band energies, 2 runs (18 atoms, 32 k-points): 9 s (bands at 28 k-points) and 13 s (bands at 16 k-points) on 16 vCPUs (Intel Xeon)."]}}